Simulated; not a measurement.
{"formula": "Ag2CdGeTe3Se", "space_group": "Cm", "property": "surface energy and band edges", "of": {"face": "(0 0 1)", "terminations": ["half a plane of Ag, with 2 Te at 1.67 Å beneath it as cut", "half a plane of Ag, with Te at 1.38 Å beneath it as cut"]}, "method": {"name": "r²SCAN+rVV10 on a slab", "program": "dft"}, "notes": ["The cut leaves half of one plane on each side, and a face that ends in a whole plane can have very different values.", "The cut breaks 7.8 Ag–Te (2.73 to 2.78 Å) and 2.6 Ag–Se (2.61 Å) bonds per nm², for the two new faces together.", "The slab's two sides differ, so its energy and stress are their means, and any pair of numbers is in the order of the terminations.", "The slab is bare and stoichiometric. A learned potential (PET-OMat) chose its cut.", "The values leave out spin–orbit coupling.", "The remaining notes are on the crystal's structure and ground state.", "The ground state's two gaps alone don't show whether spin–orbit coupling has inverted the bands.", "r²SCAN+rVV10 puts Cu's and Ag's filled d levels too high, so such a compound's gap is typically 0.6 to 1.1 eV too narrow, and can close.", "With spin–orbit coupling a gap in r²SCAN+rVV10 is usually too narrow, unless the bands are inverted, so it needn't be nearer the real one than the gap without."], "caution": "Some of these results are doubtful; see the notes after them.", "values": {"mean_surface_energy_J_per_m2": null, "ionisation_energy_eV": null, "electron_affinity_eV": null}, "structure": {"cell": {"a": 8.714, "b": 8.848, "c": 7.561, "beta": 124.39}, "sites": [["Ag", "4b", 0, 0.2339, 0], ["Cd", "2a", 0.5094, 0, 0.4776], ["Ge", "2a", 0.0196, 0, 0.4802], ["Te", "2a", 0.6554, 0, 0.2217], ["Te", "4b", 0.1229, 0.234, 0.7317], ["Se", "2a", 0.1312, 0, 0.2537]], "relaxed_in": "r²SCAN+rVV10", "starting_structure": "a calculated one from the Open Quantum Materials Database", "slab": {"atoms": 32, "thickness_A": 25.0, "surface_cell": {"a": 6.21, "b": 6.21, "gamma": 90.9}}}, "ground_state": {"method": "r²SCAN+rVV10", "program": "dft", "energy_above_hull_meV_per_atom": 27, "magnetic_order": "none"}, "notes_on_the_results": {"notes": ["As cut, the slab seems to have an electric field inside, from a polar cut or from charge that passes between its sides, and it wasn't relaxed. Another termination of this face needn't have one. Such a field tilts a slab's levels, and makes its energy depend on its thickness. So its figures are unreliable, and none is given as a value."], "on_the_method": {"known_error": "None applies, since it gives no value."}}, "run_times": {"this_property": ["The learned potential PET-OMat, first guess at the structure, which DFT may not use (8 atoms): 13 s on 4 vCPUs (AMD EPYC).", "The learned potential PET-OMat, screening and relaxations of candidate slabs, 4 runs (at most 128 atoms): from 46 s (1 face) to 5.8 min (13 faces) on 16 vCPUs (AMD EPYC), summing to 8.8 min.", "r²SCAN+rVV10 single point, 30 runs: from 22 s (24 atoms, 9 k-points, cell with vacuum) to 6.4 min (64 atoms, 40 k-points, cell with vacuum) on 16 vCPUs (AMD EPYC), summing to 65 min.", "r²SCAN+rVV10 single point, 3 runs (8 atoms): from 24 s (150 k-points) to 30 s (140 k-points) on 4 vCPUs (AMD EPYC), summing to 79 s.", "r²SCAN+rVV10 relaxation in a fixed cell, 11 runs (cell with vacuum): from 55 s (24 atoms, 9 k-points, 7 steps) to 6.5 min (64 atoms, 8 k-points, 14 steps) on 16 vCPUs (AMD EPYC), summing to 30 min.", "r²SCAN+rVV10 single point with band energies, 3 runs (cell with vacuum): from 92 s (32 atoms, 20 k-points, bands at 20 k-points) to 4.6 min (64 atoms, 12 k-points, bands at 17 k-points) on 16 vCPUs (AMD EPYC), summing to 10 min.", "r²SCAN+rVV10 single point with band energies (8 atoms, 75 k-points, bands at 1 k-point): 15 s on 4 vCPUs (AMD EPYC).", "HSE06 single point with band energies, 2 runs (8 atoms, 75 k-points): 58 s (bands at 3 k-points) and 58 s (bands at 5 k-points) on 16 vCPUs (AMD EPYC).", "HSE06 single point, 2 runs: 3.2 min (8 atoms, 75 k-points) and 16 min (24 atoms, 9 k-points, cell with vacuum) on 16 vCPUs.", "Together these used 36 vCPU-hours.", "These runs were for 7 cuts of its faces together."]}}